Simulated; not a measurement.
{"formula": "Sc4Pd3Pt", "space_group": "R-3m", "property": "electric field gradients and quadrupole couplings", "method": {"name": "r²SCAN", "program": "our DFT code", "known_error": "These runs use's own PAW data, which differ from the ground state's."}, "notes": ["The gradients are for atoms at rest. Vzz is the tensor's principal value of largest size. A coupling is the size of eQVzz/h, for the isotope's tabulated quadrupole moment Q (Stone, IAEA, INDC(NDS)-0833, 2021). A site's number counts its element's sites in the structure's order.", "Spin–orbit coupling is left out, which can move the gradients at and beside Pt. In our tests it moved some heavy elements' by next to nothing, and Bi's in Bi₂Se₃ by over half.", "We haven't compared a gradient at Pt with measurement, so the known error doesn't cover it."], "values": {"sites": {"Sc1": {"Vzz_1e21_V_per_m2": 0.52, "asymmetry": 0.0, "isotope": "45Sc", "quadrupole_coupling_size_MHz": 2.76, "highest_NQR_line_MHz": 0.591}, "Sc2": {"Vzz_1e21_V_per_m2": -0.52, "asymmetry": 0.0, "isotope": "45Sc", "quadrupole_coupling_size_MHz": 2.78, "highest_NQR_line_MHz": 0.597}, "Pd1": {"Vzz_1e21_V_per_m2": -0.5, "asymmetry": 0.0, "isotope": "105Pd", "quadrupole_coupling_size_MHz": 7.9, "highest_NQR_line_MHz": 2.37}, "Pd2": {"Vzz_1e21_V_per_m2": -0.15, "asymmetry": 0.0, "isotope": "105Pd", "quadrupole_coupling_size_MHz": 2.46, "highest_NQR_line_MHz": 0.737}, "Pt": {"Vzz_1e21_V_per_m2": 1.53, "asymmetry": 0.0, "Vzz_axis": "along c (towards a neighbouring Sc)"}}}, "structure": {"cell": {"a": 4.652, "c": 22.8}, "sites": [["Sc", "6c", 0, 0, 0.1257], ["Sc", "6c", 0, 0, 0.3757], ["Pd", "3a", 0, 0, 0], ["Pd", "6c", 0, 0, 0.251], ["Pt", "3b", 0, 0, 0.5]], "relaxed_in": "r²SCAN", "starting_structure": "a calculated one from the Alexandria database"}, "ground_state": {"method": "r²SCAN", "program": "our DFT code", "energy_above_hull_meV_per_atom": 0, "magnetic_order": "none"}, "notes_on_the_results": {"notes": ["By Löwdin's projections in our DFT code, Pt's d orbitals hold 9.02 electrons, and dxy + dx²−y² − (dxz + dyz)/2 − dz² is 0.00, with z along the axis of Vzz. These counts move charge from anions to cations, so they compare only between sites with like neighbours, and to about 0.03 electron. A positive imbalance makes Vzz more positive, but uneven p orbitals, which aren't counted, often outweigh it.", "The gradient at Pd1, Pd2 and Pt is what is left of large parts that cancel. In our repeats of gradients over 0.3 × 10²¹ V/m² that passed our other checks, our DFT code's and VASP's sizes differed by over a quarter at 3 of 36 sites of Pd.", "At Sc1, Sc2, Pd1 and Pd2, a coarser mesh of k-points may change the gradient by up to a quarter, or by 0.04 × 10²¹ V/m² where it is small."]}, "run_times": {"this_property": ["Our DFT code, r²SCAN single point with electric field gradients (8 atoms, 2,916 k-points): 2.0 min on 4 vCPUs (Intel Xeon).", "Our DFT code, r²SCAN single point with electric field gradients on a coarser k-mesh as a check (8 atoms, 1,372 k-points): 53 s on 4 vCPUs (Intel Xeon).", "Our DFT code, r²SCAN single point (8 atoms, 784 k-points): 24 s on 4 vCPUs (AMD EPYC).", "Together these used 13 vCPU-minutes."]}}